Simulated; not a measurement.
{"formula": "C4H14N12O2", "space_group": "P2_1/c", "property": "electric field gradients and quadrupole couplings", "method": {"name": "r²SCAN+rVV10", "program": "dft", "known_error": "In our tests on 74 crystals, 83 quadrupole couplings of various elements lay typically 10% from the measured ones, and within 25% four times in five, though small ones can be far off."}, "notes": ["The gradients are for atoms at rest. Vzz is the tensor's principal value of largest size. A coupling is the size of eQVzz/h, for the isotope's tabulated quadrupole moment Q (Stone, IAEA, INDC(NDS)-0833, 2021). A site's number counts its element's sites in the structure's order.", "Our tests had no ²H, and no ¹⁴N in a molecule. Where water or a CH₃, NH₃ or NH₄ group turns, a measured coupling is an average, and can be far smaller.", "The remaining notes are on the crystal's structure and ground state.", "In a crystal of molecules, the gap in r²SCAN+rVV10 was typically 35 to 45% narrower than by G₀W₀ in our tests."], "caution": "Some of these results are doubtful; see the notes after them.", "structure": {"cell": {"a": 5.077, "b": 8.228, "c": 12.266, "beta": 99.88}, "sites": [["C", "4e", 0.0285, 0.1871, 0.4199], ["C", "4e", 0.3826, 0.0357, 0.4679], ["H", "4e", 0.1532, 0.5837, 0.3119], ["H", "4e", 0.1823, 0.6517, 0.4991], ["H", "4e", 0.2223, 0.1409, 0.6665], ["H", "4e", 0.3081, 0.6342, 0.7289], ["H", "4e", 0.3939, 0.0272, 0.8667], ["H", "4e", 0.4224, 0.2138, 0.1267], ["H", "4e", 0.4525, 0.7041, 0.1847], ["O", "4e", 0.2947, 0.5734, 0.377], ["N", "4e", 0.0574, 0.097, 0.3327], ["N", "4e", 0.1611, 0.7026, 0.5735], ["N", "4e", 0.2261, 0.1522, 0.5069], ["N", "4e", 0.2414, 0.2276, 0.6093], ["N", "4e", 0.2831, 0.0021, 0.3642], ["N", "4e", 0.3746, 0.6842, 0.662]], "relaxed_in": "r²SCAN+rVV10", "starting_structure": "a measured one from the Crystallography Open Database"}, "values": {"sites": {"C1": {"Vzz_1e21_V_per_m2": -1.59, "asymmetry": 0.46}, "C2": {"Vzz_1e21_V_per_m2": -1.44, "asymmetry": 0.85}, "H1": {"Vzz_1e21_V_per_m2": 3.4, "asymmetry": 0.11, "isotope": "2H", "quadrupole_coupling_size_MHz": 0.235, "highest_NQR_line_MHz": 0.182}, "H2": {"Vzz_1e21_V_per_m2": 2.79, "asymmetry": 0.26, "isotope": "2H", "quadrupole_coupling_size_MHz": 0.193, "highest_NQR_line_MHz": 0.157}, "H3": {"Vzz_1e21_V_per_m2": 3.5, "asymmetry": 0.19, "isotope": "2H", "quadrupole_coupling_size_MHz": 0.242, "highest_NQR_line_MHz": 0.193}, "H4": {"Vzz_1e21_V_per_m2": 3.02, "asymmetry": 0.19, "isotope": "2H", "quadrupole_coupling_size_MHz": 0.209, "highest_NQR_line_MHz": 0.166}, "H5": {"Vzz_1e21_V_per_m2": 3.09, "asymmetry": 0.14, "isotope": "2H", "quadrupole_coupling_size_MHz": 0.214, "highest_NQR_line_MHz": 0.168}, "H6": {"Vzz_1e21_V_per_m2": 2.84, "asymmetry": 0.23, "isotope": "2H", "quadrupole_coupling_size_MHz": 0.196, "highest_NQR_line_MHz": 0.159}, "H7": {"Vzz_1e21_V_per_m2": 3.37, "asymmetry": 0.19, "isotope": "2H", "quadrupole_coupling_size_MHz": 0.233, "highest_NQR_line_MHz": 0.185}, "O": {"Vzz_1e21_V_per_m2": -12.4, "asymmetry": 0.86, "isotope": "17O", "quadrupole_coupling_size_MHz": 7.69, "highest_NQR_line_MHz": 2.08}, "N1": {"Vzz_1e21_V_per_m2": 8.02, "asymmetry": 0.54, "Vzz_axis": "at 50° to its shortest bond (to C)", "isotope": "14N", "quadrupole_coupling_size_MHz": 3.96, "highest_NQR_line_MHz": 3.51}, "N2": {"Vzz_1e21_V_per_m2": -11.8, "asymmetry": 0.61, "Vzz_axis": "at 83° to the line to its nearest atom, an H", "isotope": "14N", "quadrupole_coupling_size_MHz": 5.86, "highest_NQR_line_MHz": 5.29}, "N3": {"Vzz_1e21_V_per_m2": -9.35, "asymmetry": 0.37, "Vzz_axis": "at 90° to its shortest bond (to C)", "isotope": "14N", "quadrupole_coupling_size_MHz": 4.62, "highest_NQR_line_MHz": 3.89}, "N4": {"Vzz_1e21_V_per_m2": -12.8, "asymmetry": 0.88, "Vzz_axis": "at 69° to the line to its nearest atom, an H", "isotope": "14N", "quadrupole_coupling_size_MHz": 6.31, "highest_NQR_line_MHz": 6.13}, "N5": {"Vzz_1e21_V_per_m2": -8.1, "asymmetry": 0.7, "Vzz_axis": "at 41° to its shortest bond (to C)", "isotope": "14N", "quadrupole_coupling_size_MHz": 4.01, "highest_NQR_line_MHz": 3.71}, "N6": {"Vzz_1e21_V_per_m2": -11.1, "asymmetry": 0.85, "Vzz_axis": "at 67° to the line to its nearest atom, an H", "isotope": "14N", "quadrupole_coupling_size_MHz": 5.51, "highest_NQR_line_MHz": 5.3}}}, "ground_state": {"method": "r²SCAN+rVV10", "program": "dft", "energy_above_hull_meV_per_atom": 245, "magnetic_order": "none"}, "notes_on_the_results": {"notes": ["By Löwdin's projections, N2's p orbital along the axis of Vzz holds 1.69 electrons, and the two across it 1.16 each on average; N4's p orbital along the axis of Vzz holds 1.80 electrons, and the two across it 1.16 each on average; N6's p orbital along the axis of Vzz holds 1.74 electrons, and the two across it 1.18 each on average. These counts move charge from anions to cations, so they compare only between sites with like neighbours, and to about 0.03 electron. In our tests such counts followed large changes of a gradient, but not always those of about 10%.", "Where the asymmetry is near 1, Vzz's sign and axis say little.", "The remaining notes are on the crystal's structure and ground state.", "Its volume ends 6% smaller than in the measured structure from which it began. The calculation leaves out thermal and zero-point expansion."]}, "run_times": {"this_property": ["r²SCAN+rVV10 single point with electric field gradients (64 atoms, 72 k-points): 28 s on 16 vCPUs (Intel Xeon).", "r²SCAN+rVV10 single point (64 atoms, 72 k-points): 22 s on 16 vCPUs (AMD EPYC).", "Together these used 13 vCPU-minutes."]}}